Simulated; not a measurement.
{"fragment": "HI", "formula": "HI", "covered_by": "O*, 20 in the cell, or 13.7 a nm²", "face": "θ-CuAl₂(001)", "about": "Part of a network of reactions for the thermal atomic layer deposition of CuAl2 on itself. The slab was cut from the crystal at rev-vdW-DF2's lattice (a = 6.044, c = 4.870 Å), and is 7.1 Å thick, with its lowest 55% of atoms held and Al outermost. In rev-vdW-DF2 it had the lowest surface energy of 29 endings of 9 low-index faces that aren't polar, each in its smallest cell, at chemical potentials midway between those of the film's equilibria with its two neighbouring solids. In rev-vdW-DF2's tests of this slab with Cl, CO and an adatom, a finer k-mesh than the energies' moved an energy of adsorption by up to 0.07 eV (5.8%), a wider cell (where the site was the same) by 0.02 eV (1.8%), and more held layers by 0.10 eV (8.0%), where the percentages are of those energies' mean size. The film is taken to be this form of the crystal, though it may grow in another, or be amorphous.", "method": "Plane-wave PAW DFT in our DFT code. rev-vdW-DF2 made the structures and vibrations, from starts that learned potentials proposed, and r²SCAN+rVV10, optB88-vdW and RPBE are single points on those structures. optB88-vdW is close kin to rev-vdW-DF2, so their agreement shows little. RPBE has no dispersion, so it binds large fragments too weakly, to the slab and to each other. A star marks what is adsorbed. Energies are electronic, with no zero-point energy unless they say so. PET-MAD ran with D3 dispersion. The slab is Al64Cu24, with its lowest 48 atoms held, in a cell of 1.46 nm² by 25 Å, with a dipole correction. Its k-mesh is 3×3 for structures and 3×3 for energies, which are extrapolated from a Gaussian smearing of 0.2 eV. Each energy had a search for lower electronic states. rev-vdW-DF2's also tested for a magnet, and the other methods have spin only where it found one. In a bond or a structure the slab's atoms are marked (s) and the layer's (l), and z is from the slab's highest atom under the layer alone. Atoms count as bonded within 1.22 times the sum of their covalent radii plus 0.1 Å, and hollows of different stacking aren't told apart. Wavenumbers are with the slab held still, so by the reduced mass the stretch of a bond to one of its atoms is too low, by up to about half where that atom is much the lighter. The layer is held still too, so the stretch of a heavy atom's bond to one of its light atoms can be several times too low. The layer's copies are spectators, and whatever the equation names is added to them. Every structure has that same count, which stay whole on the slab but are arranged anew, and its energy is taken against the layer alone, as its own search arranged it, which needn't be the lowest way. What is added can squeeze the spectators into the rest of a small cell, which can cost more than on a wide face at this coverage. Only a metal atom that is added, bare or in a complex, may bond to spectators, and not if one of its ligands is their like. Any other bond to one counts as another species, and so as another step. Whether such a layer would form, or last at a process's temperature, isn't tested here.", "the_layer_alone_in_rev-vdW-DF2": {"copies_by_their_bonds": {"O to 3 Al": 12, "O to 2 Al and 1 Cu": 6, "O to 2 Al": 2}, "copies_under_a_slab_atom": 3, "it_rebuilds_the_face": "It moves atoms of the slab by up to about 1.8 Å."}, "known_errors": ["Against 9 binding energies of H, O and small molecules on Ru, Rh and Ir, derived from measurements, the mean absolute error was 0.33 eV (29% of the mean size) in rev-vdW-DF2, 0.49 (43%) in r²SCAN+rVV10, 0.33 (29%) in optB88-vdW and 0.29 (25%) in RPBE. In rev-vdW-DF2, all of them were too strong. RPBE's error is mostly that of NH₃ and two alkanes, which it binds too weakly or not at all. In rev-vdW-DF2, 7 differences between them of over 0.2 eV (0.61 on average) were 25% off, and 100% had the right sign. So rev-vdW-DF2 missed our pass mark (0.2 eV and 25%, with differences under 50% off and 85% right in sign). Trends between faces are barely tested. No measured case had a halogen, a precursor or a large ligand, or was on Mo or a compound.", "That check is of clean faces. Among spectators only two values were checked, water's binding among O on Ru and CO's barrier to burning among O on Rh (with 0.44 of a layer, against the measured 0.5), and the mean absolute error was 0.18 eV (20% of the mean size) in rev-vdW-DF2, 0.33 (37%) in r²SCAN+rVV10, 0.18 (21%) in optB88-vdW and 0.27 (30%) in RPBE. These are too few for a pass.", "A lower arrangement may exist. A fragment that is no step's reactant has seldom had such a start.", "Of 161 random states and tops on covered faces, a search twice as long from another seed found one lower by over 0.1 eV for 29 (18%), by 1.12 eV at most, and only a higher one for 25. It found one for 1 of the 2 that had none.", "In 14 random cases with no spin in the narrower cells, VASP's r²SCAN+rVV10 gave the saddles' heights over their two ends within 0.008 eV of this program's on average (1.0% of their mean size), and 0.04 eV at worst."], "search": "The learned potential PET-MAD relaxed 64 starts, and then 32 changes to the lowest. Some were set aside, as it bonded to a spectator (16 starts); two spectators came within bonding distance (12 starts); it broke up (9 starts); one of the slab's atoms left its site (1 start). Another learned potential relaxed the lowest again. DFT relaxed 5 of the proposed structures.", "reaction": "HI(g) → HI*", "its_energy_eV": {"clean": {"rev-vdW-DF2": -0.33, "r²SCAN+rVV10": -0.31, "optB88-vdW": -0.36, "RPBE": 0.0}}, "in_rev-vdW-DF2": {"bonded": "I to 1 Al", "bonded_on_the_clean_face": "no bond to the slab", "bonds_to_the_slab_Å": {"I1–Al(s)": [3.01]}, "own_bonds_Å": {"I1–H2": 1.64}, "bader_charge_e": 0.03, "bader_charges_e": {"I1": 0.03, "H2": 0.01}, "work_function_eV": {"the_layer_alone": 4.37, "with_it": 4.14}, "wavenumbers_cm-1": "25 29 61 252 416 2079", "to_the_nearest_spectators_Å": ["H2–O(l) 2.42", "I1–O(l) 3.44", "I1–O(l) 3.67"], "structure_Å": "I1 0.00 0.00 2.21; H2 -0.17 -1.52 1.59; Al(s) -0.09 1.04 -0.62; O(l) -0.22 -3.15 -0.19; O(l) -0.17 -0.66 -1.17; O(l) -2.01 1.24 -0.61"}, "notes": ["HI* is bound differently on the clean face (no bond to the slab), so the two faces' values are of unlike states."], "doubts": ["Some of these results are doubtful; see the notes after them."], "notes_on_the_results": {"doubts": ["HI*, with the layer, moves an atom of the slab by about 1.74 Å, so it doesn't simply lie on the face as that was cut.", "In rev-vdW-DF2 3 of 5 starts of HI* didn't stay as they were. The lowest of those became H* + I*, 1.47 eV below the given state, which may be short-lived.", "In rev-vdW-DF2 1 of 5 starts of HI* on the clean face didn't stay as they were. The lowest of those became H* + I*, 1.44 eV below the given state, which may be short-lived."]}, "run_times": ["a search for a fragment's layers with the learned potential PET-MAD (120 atoms): 2,505 s on 16 vCPUs (AMD EPYC).", "anneals by molecular dynamics, and relaxations with a learned potential, and not DFT (108 atoms): 103 s on one shared H100.", "relaxations with a learned potential, and not DFT, 2 runs (108 to 110 atoms): 1 to 4 s each on one shared H100.", "rev-vdW-DF2 relaxation of a slab in our DFT code, 10 runs (108 to 110 atoms): 88 to 1,083 s each on 16 vCPUs (AMD EPYC, Intel Xeon).", "rev-vdW-DF2 single point on a slab in our DFT code, with a search for lower electronic states, 6 runs (108 to 110 atoms): 48 to 598 s each on 16 vCPUs (AMD EPYC, Intel Xeon).", "a search for a fragment's poses with the learned potential PET-MAD (90 atoms): 106 s on 16 vCPUs (AMD EPYC).", "a search for a fragment's poses among spectators with the learned potential PET-MAD (110 atoms): 545 s on 16 vCPUs (AMD EPYC).", "r²SCAN+rVV10 single point on a slab in our DFT code, with a search for lower electronic states, 3 runs (108 to 110 atoms): 138 to 350 s each on 16 vCPUs (AMD EPYC, Intel Xeon).", "optB88-vdW single point on a slab in our DFT code, with a search for lower electronic states, 3 runs (108 to 110 atoms): 57 to 179 s each on 16 vCPUs (AMD EPYC, Intel Xeon).", "RPBE single point on a slab in our DFT code, with a search for lower electronic states, 3 runs (108 to 110 atoms): 47 to 76 s each on 16 vCPUs (AMD EPYC, Intel Xeon).", "rev-vdW-DF2 force constants of an adsorbate by finite differences in our DFT code (110 atoms): 1,391 s on 16 vCPUs (Intel Xeon)."]}